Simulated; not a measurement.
{"material": "V on InAlAs₂(001)", "family": "semiconductors under one contact", "design": {"semiconductor": "InAlAs2", "face": "(001)", "contact": "V"}, "name": "V on InAlAs₂(001)", "semiconductor": "InAlAs2", "semiconductor_face": "(001)", "contact": "V", "contact_structure": "bcc", "contact_space_group": "Im-3m", "spin": "none, so any magnetic order is left out", "terminating_element": null, "segregated_element": null, "method": "Periodic cells of alternating semiconductor and contact, each with two interfaces and its own orientation of the contact, which takes the strain. The learned potential PET-MAD chose each cell's endings and arrangement. Our DFT code then relaxed all but the semiconductor's middle in r²SCAN (PAW, 480 eV). A barrier joins r²SCAN's Fermi level to the bulk's HSE06 band edges through the electrostatic potential in that middle, with spin–orbit coupling in the valence edge. It and the interface energy are means of the cell's two interfaces. The interface energy is against the bulk semiconductor and the strained contact, whose strain energy is the learned potential's, at the chemical potentials given, which are in the middle of any range that is left free, and against the pure element for any added atoms. That with no reservoir has each cell at the potentials that favour it least, of those that the two crystals allow with the difference between the two mixed elements held as given. A relaxation has settled once its forces are under 0.12 eV/Å and the next step promises under 0.03 eV, or once they are under 0.35 eV/Å and two steps have gained under 0.03 eV.", "check_against_measurements": {"summary": "The calculated electron barriers were compared with 84 published values, for cleanly laid metals and a few silicides on 16 semiconductors, and their difference between two semiconductors under one contact was 0.42 eV off (root mean square), or 0.38 eV without two partly finished cases. Diamond, SiC, GaN and ZnO were then set aside, as their barriers had been 0.6 to 1.2 eV off in separate checks of changing the contact, and on the other eleven it was 0.30 eV off, against 0.58 eV for predicting none, with barriers that were 0.16 eV too low on average, and nearly 0.4 eV on ZnS, ZnTe and CdTe. The difference between two contacts on one III–V crystal was worse than predicting none, and so was that between two nitrides or other such compounds on Si or Ge. On Ge, counting a later comparison, six of the seven contacts that were calculated under 0.35 eV measure 0.49 to 0.60. The ordered alloys, InAs, GaSb, AlSb, AlP, BP, BAs, BeTe, CdSe, the polar faces of CdS, compound contacts on any of these but Si and Ge, hole barriers, interface energies and the effect of changing the face are unchecked.", "properties": {"electron barrier": {"bar": "missed, with an error in a change of 0.42 eV, against a bar of 0.40 and 1.50 for predicting no change, once two partly finished cases are counted", "least_change_taken_as_resolved": "0.45 eV"}}, "failed": {"a barrier's change between two contacts on one III–V crystal": "an error in a change of 0.22 eV, against a bar of 0.40 and 0.17 for predicting no change", "a barrier's change between two nitrides or other such compounds on Si or Ge": "an error in a change of 0.36 eV, against a bar of 0.40 and 0.26 for predicting no change"}}, "notes": ["arsenic's chemical potential is against its layers as r²SCAN relaxed them, which lie much further apart than in grey arsenic", "every interface is clean and at 0 K; the search lets the outer 3 to 4 Å of each crystal mix, which for a reactive metal can take up most or all of the contact, as that may be only 11 Å thick", "the search is short and can miss the lowest arrangement, and the barriers have no image lowering or band bending", "the k-mesh is shifted to leave out the zone's centre, so states at a band's very edge aren't sampled; a negative barrier means that the Fermi level lies in the band, and its size is rough", "VASP supplied the band edges' small steps from the k-mesh to the true extrema, and the spin–orbit shift", "the two mixed elements' chemical potentials differ as the energies of formation of InAs and AlAs do, or as nearly as the contact allows", "InAlAs₂ is an ordered crystal, which stands for the alloy with equal parts"], "caution": "Some of these results are doubtful; see the notes after them.", "electron_barrier_eV": 0.64, "hole_barrier_eV": 0.72, "hse06_band_gap_eV": 1.36, "interface_energy_J_per_m2": 0.27, "interface_energy_with_no_reservoir_J_per_m2": 0.51, "values_are": "means over the cells", "cells_without_a_result": 0, "barrier_standard_error_eV": 0.07, "barrier_standard_error_is": "from the 0.14 eV by which such a contact's cells usually scatter", "chemical_potentials_against_the_elements_eV": {"In": -0.37, "Al": -0.85, "As": -0.37, "V": 0.0}, "cells": [{"contact_face": "(100)", "contact_strains_percent": [3.9, 3.9], "area_angstrom2": 86.3, "formula": "Al17As42In20V82", "electron_barrier_eV": 0.56, "hole_barrier_eV": 0.8, "interface_energy_J_per_m2": 0.21, "rough_electron_barriers_at_the_semiconductors_upper_and_lower_faces_from_the_field_in_its_middle_eV": [0.62, 0.49], "depth_of_the_deepest_atom_whose_bonding_differs_from_the_bulks_angstrom": 4.6, "k_mesh": [4, 4, 1], "largest_force_eV_per_angstrom": 0.049, "relaxation_settled": true, "thickest_mixed_layer_angstrom": 0.2, "contact_atoms": 82, "contact_atoms_over_3.6_angstrom_from_the_semiconductors": 47, "structure_from_the_learned_potential": {"lattice_angstrom": [[4.156, 8.311, 0.0], [-8.311, 4.156, 0.0], [-0.327, 1.209, 35.738]], "species": ["V", "V", "V", "V", "V", "V", "V", "V", "V", "V", "V", "V", "V", "V", "V", "V", "V", "V", "V", "V", "V", "V", "V", "V", "V", "V", "V", "As", "As", "As", "As", "As", "As", "V", "In", "In", "In", "In", "In", "As", "As", "As", "As", "As", "Al", "Al", "Al", "Al", "Al", "As", "As", "As", "As", "As", "In", "In", "In", "In", "In", "As", "As", "As", "As", "As", "Al", "Al", "Al", "Al", "Al", "As", "As", "As", "As", "As", "In", "In", "In", "In", "In", "As", "As", "As", "As", "As", "Al", "Al", "Al", "Al", "Al", "As", "As", "As", "As", "As", "In", "In", "In", "In", "In", "Al", "Al", "As", "As", "As", "As", "As", "As", "V", "V", "V", "V", "V", "V", "V", "V", "V", "V", "V", "V", "V", "V", "V", "V", "V", "V", "V", "V", "V", "V", "V", "V", "V", "V", "V", "V", "V", "V", "V", "V", "V", "V", "V", "V", "V", "V", "V", "V", "V", "V", "V", "V", "V", "V", "V", "V", "V", "V", "V", "V", "V", "V"], "cartesian_positions_angstrom": [[-7.334, 4.091, -16.001], [-5.946, 6.879, -15.995], [-0.411, 4.122, -16.002], [-1.8, 1.337, -16.013], [-4.567, 9.642, -15.98], [-1.794, 8.255, -15.976], [-3.17, 5.496, -15.967], [-4.563, 2.719, -15.982], [0.969, 6.87, -15.986], [-5.248, 4.803, -14.53], [0.285, 2.036, -14.555], [-2.511, 3.432, -14.542], [-3.883, 7.587, -14.515], [3.038, 7.566, -14.54], [0.282, 8.96, -14.539], [1.689, 4.816, -14.529], [-2.492, 10.343, -14.495], [-1.107, 6.217, -14.466], [-7.344, 4.098, -13.184], [-0.4, 4.119, -13.206], [-1.824, 8.369, -13.142], [-5.962, 6.87, -13.055], [-4.58, 9.693, -13.089], [1.033, 6.878, -13.126], [-1.792, 1.378, -13.102], [-3.243, 5.512, -13.069], [-4.573, 2.715, -13.076], [0.248, 8.888, -11.946], [-3.811, 7.657, -11.913], [-2.346, 3.511, -11.906], [-5.41, 4.723, -11.892], [3.189, 7.739, -11.858], [1.518, 4.681, -11.857], [0.231, 2.044, -11.716], [-1.17, 6.225, -11.221], [-2.275, 10.348, -10.815], [-2.289, 1.762, -9.886], [-5.804, 6.568, -9.927], [2.161, 6.292, -9.713], [0.077, 2.045, -8.736], [-0.226, 6.287, -8.689], [-3.867, 10.319, -8.571], [-3.7, 6.243, -8.53], [-0.33, 10.442, -8.609], [-4.172, 4.203, -7.247], [-4.089, 8.234, -7.189], [0.059, -0.017, -7.275], [-0.049, 4.152, -7.326], [-0.085, 8.384, -7.271], [-6.23, 4.172, -5.883], [-6.258, 8.325, -5.963], [2.07, 8.305, -5.985], [-2.077, 4.133, -5.916], [-2.059, 8.311, -5.829], [-2.078, 10.389, -4.298], [-6.233, 6.233, -4.298], [2.078, 6.233, -4.298], [-2.078, 2.078, -4.298], [-2.078, 6.233, -4.298], [-4.156, 2.078, -2.695], [-4.156, 6.233, -2.695], [-4.156, 10.389, -2.695], [0.0, 2.078, -2.695], [0.0, 6.233, -2.695], [-4.156, 4.156, -1.348], [-4.156, 8.311, -1.348], [0.0, 0.0, -1.348], [0.0, 4.156, -1.348], [0.0, 8.311, -1.348], [-6.233, 4.156, 0.0], [-6.233, 8.311, 0.0], [2.078, 8.311, 0.0], [-2.078, 4.156, 0.0], [-2.078, 8.311, 0.0], [-2.078, 10.389, 1.603], [-6.233, 6.233, 1.603], [2.078, 6.233, 1.603], [-2.078, 2.078, 1.603], [-2.078, 6.233, 1.603], [-4.156, 2.078, 3.206], [-4.156, 6.233, 3.206], [-4.156, 10.389, 3.206], [0.0, 2.078, 3.206], [0.0, 6.233, 3.206], [-4.156, 4.156, 4.554], [-4.156, 8.311, 4.554], [0.0, 0.0, 4.554], [0.0, 4.156, 4.554], [0.0, 8.311, 4.554], [-6.232, 4.266, 5.953], [-6.23, 8.145, 5.881], [2.077, 8.335, 5.887], [-2.069, 4.202, 5.983], [-2.094, 8.286, 5.925], [1.795, 6.149, 7.232], [-1.61, 10.425, 7.342], [-2.791, 6.284, 7.558], [-2.482, 2.082, 7.504], [-5.794, 6.253, 7.825], [-0.071, 10.19, 9.674], [1.254, 5.898, 9.753], [0.099, 3.276, 9.767], [-4.364, 8.71, 9.822], [-1.312, 7.325, 9.805], [-2.692, 11.545, 9.805], [2.637, 8.674, 9.838], [-3.009, 4.51, 9.906], [0.698, 1.137, 10.918], [-2.198, 9.373, 10.969], [-3.583, 6.654, 11.0], [-2.043, 2.503, 10.964], [3.467, 6.677, 11.0], [-0.854, 5.216, 11.075], [2.06, 3.782, 11.159], [0.637, 8.054, 11.163], [-4.966, 3.965, 11.2], [-0.06, 10.112, 12.401], [1.335, 5.948, 12.435], [-0.074, 3.165, 12.447], [-4.184, 8.73, 12.467], [-5.602, 5.97, 12.47], [-1.478, 7.334, 12.466], [2.746, 8.742, 12.464], [-2.858, 11.488, 12.462], [-2.811, 4.578, 12.512], [0.632, 1.111, 13.907], [3.413, 6.659, 13.915], [-2.122, 9.411, 13.921], [-3.505, 6.662, 13.938], [2.022, 3.889, 13.93], [-4.9, 3.865, 13.926], [-2.126, 2.482, 13.919], [0.638, 8.039, 13.926], [-0.743, 5.272, 13.942], [-4.19, 8.741, 15.397], [-1.44, 7.354, 15.402], [1.343, 5.972, 15.39], [-5.587, 5.966, 15.399], [-2.81, 4.583, 15.402], [-0.055, 3.186, 15.388], [-2.826, 11.505, 15.387], [-0.045, 10.117, 15.386], [2.733, 8.741, 15.385], [2.034, 3.898, 16.825], [-3.507, 6.674, 16.852], [-0.734, 5.288, 16.845], [0.654, 1.129, 16.84], [-4.897, 3.9, 16.827], [-2.119, 2.515, 16.83], [3.425, 6.672, 16.837], [-2.12, 9.443, 16.848], [0.647, 8.058, 16.828], [-0.039, 3.223, 18.277], [-5.574, 5.996, 18.281], [-2.82, 4.608, 18.276], [2.722, 8.76, 18.267], [-2.809, 11.528, 18.288], [-0.038, 10.153, 18.283], [1.352, 5.993, 18.274], [-4.203, 8.759, 18.294], [-1.429, 7.383, 18.3]]}, "structure_relaxed_in_r2scan": {"lattice_angstrom": [[4.156, 8.311, 0.0], [-8.311, 4.156, 0.0], [-0.311, 1.169, 35.598]], "species": ["V", "V", "V", "V", "V", "V", "V", "V", "V", "V", "V", "V", "V", "V", "V", "V", "V", "V", "V", "V", "V", "V", "V", "V", "V", "V", "V", "As", "As", "As", "As", "As", "As", "V", "In", "In", "In", "In", "In", "As", "As", "As", "As", "As", "Al", "Al", "Al", "Al", "Al", "As", "As", "As", "As", "As", "In", "In", "In", "In", "In", "As", "As", "As", "As", "As", "Al", "Al", "Al", "Al", "Al", "As", "As", "As", "As", "As", "In", "In", "In", "In", "In", "As", "As", "As", "As", "As", "Al", "Al", "Al", "Al", "Al", "As", "As", "As", "As", "As", "In", "In", "In", "In", "In", "Al", "Al", "As", "As", "As", "As", "As", "As", "V", "V", "V", "V", "V", "V", "V", "V", "V", "V", "V", "V", "V", "V", "V", "V", "V", "V", "V", "V", "V", "V", "V", "V", "V", "V", "V", "V", "V", "V", "V", "V", "V", "V", "V", "V", "V", "V", "V", "V", "V", "V", "V", "V", "V", "V", "V", "V", "V", "V", "V", "V", "V", "V"], "cartesian_positions_angstrom": [[-7.341, 4.073, -15.922], [-5.948, 6.889, -15.917], [-0.44, 4.151, -15.937], [-1.828, 1.342, -15.957], [-4.584, 9.646, -15.898], [-1.816, 8.265, -15.922], [-3.197, 5.514, -15.899], [-4.58, 2.718, -15.898], [0.945, 6.88, -15.916], [-5.283, 4.798, -14.484], [0.263, 2.031, -14.569], [-2.516, 3.438, -14.511], [-3.894, 7.579, -14.475], [3.026, 7.569, -14.487], [0.253, 8.97, -14.505], [1.663, 4.812, -14.491], [-2.505, 10.331, -14.44], [-1.138, 6.222, -14.444], [-7.376, 4.127, -13.16], [-0.412, 4.09, -13.199], [-1.839, 8.321, -13.163], [-5.997, 6.855, -13.008], [-4.622, 9.688, -13.099], [1.009, 6.879, -13.133], [-1.808, 1.379, -13.068], [-3.276, 5.516, -13.068], [-4.553, 2.713, -13.101], [0.2, 8.875, -11.892], [-3.833, 7.667, -11.858], [-2.359, 3.532, -11.858], [-5.419, 4.697, -11.83], [3.176, 7.736, -11.792], [1.479, 4.688, -11.8], [0.194, 2.043, -11.644], [-1.193, 6.213, -11.251], [-2.395, 10.361, -10.997], [-2.316, 1.762, -9.877], [-5.775, 6.582, -9.923], [2.166, 6.26, -9.68], [0.089, 2.051, -8.751], [-0.242, 6.292, -8.705], [-3.81, 10.312, -8.614], [-3.686, 6.218, -8.514], [-0.369, 10.431, -8.615], [-4.161, 4.172, -7.24], [-4.072, 8.231, -7.204], [0.074, -0.031, -7.298], [-0.034, 4.164, -7.335], [-0.071, 8.386, -7.276], [-6.228, 4.168, -5.879], [-6.242, 8.327, -5.962], [2.085, 8.303, -5.981], [-2.06, 4.135, -5.909], [-2.05, 8.312, -5.824], [-2.078, 10.389, -4.298], [-6.233, 6.233, -4.298], [2.078, 6.233, -4.298], [-2.078, 2.078, -4.298], [-2.078, 6.233, -4.298], [-4.156, 2.078, -2.695], [-4.156, 6.233, -2.695], [-4.156, 10.389, -2.695], [0.0, 2.078, -2.695], [0.0, 6.233, -2.695], [-4.156, 4.156, -1.348], [-4.156, 8.311, -1.348], [0.0, 0.0, -1.348], [0.0, 4.156, -1.348], [0.0, 8.311, -1.348], [-6.233, 4.156, 0.0], [-6.233, 8.311, 0.0], [2.078, 8.311, 0.0], [-2.078, 4.156, 0.0], [-2.078, 8.311, 0.0], [-2.078, 10.389, 1.603], [-6.233, 6.233, 1.603], [2.078, 6.233, 1.603], [-2.078, 2.078, 1.603], [-2.078, 6.233, 1.603], [-4.156, 2.078, 3.206], [-4.156, 6.233, 3.206], [-4.156, 10.389, 3.206], [0.0, 2.078, 3.206], [0.0, 6.233, 3.206], [-4.156, 4.156, 4.554], [-4.156, 8.311, 4.554], [0.0, 0.0, 4.554], [0.0, 4.156, 4.554], [0.0, 8.311, 4.554], [-6.243, 4.298, 5.942], [-6.232, 8.155, 5.862], [2.077, 8.394, 5.898], [-2.069, 4.216, 5.979], [-2.09, 8.288, 5.921], [1.749, 6.178, 7.199], [-1.611, 10.448, 7.316], [-2.824, 6.281, 7.559], [-2.439, 2.138, 7.585], [-5.734, 6.291, 7.824], [-0.112, 10.232, 9.656], [1.253, 5.874, 9.711], [0.096, 3.269, 9.735], [-4.351, 8.669, 9.849], [-1.302, 7.314, 9.798], [-2.668, 11.503, 9.783], [2.689, 8.614, 9.855], [-3.024, 4.51, 9.906], [0.728, 1.115, 10.943], [-2.178, 9.347, 11.047], [-3.571, 6.632, 11.126], [-2.046, 2.475, 10.934], [3.476, 6.632, 11.069], [-0.847, 5.196, 11.116], [2.055, 3.76, 11.166], [0.648, 8.045, 11.16], [-4.966, 3.958, 11.242], [-0.028, 10.095, 12.397], [1.356, 5.94, 12.442], [-0.044, 3.15, 12.439], [-4.189, 8.713, 12.498], [-5.598, 5.956, 12.492], [-1.438, 7.325, 12.481], [2.752, 8.721, 12.471], [-2.83, 11.466, 12.473], [-2.8, 4.546, 12.527], [0.622, 1.1, 13.873], [3.425, 6.648, 13.895], [-2.097, 9.393, 13.929], [-3.478, 6.664, 13.938], [2.019, 3.894, 13.923], [-4.883, 3.842, 13.927], [-2.098, 2.462, 13.892], [0.658, 8.021, 13.884], [-0.714, 5.258, 13.911], [-4.181, 8.732, 15.37], [-1.427, 7.356, 15.361], [1.35, 5.966, 15.36], [-5.586, 5.956, 15.411], [-2.798, 4.575, 15.366], [-0.042, 3.171, 15.348], [-2.81, 11.498, 15.35], [-0.03, 10.099, 15.344], [2.751, 8.735, 15.316], [2.033, 3.885, 16.782], [-3.506, 6.658, 16.807], [-0.734, 5.277, 16.788], [0.659, 1.114, 16.802], [-4.882, 3.889, 16.783], [-2.112, 2.496, 16.783], [3.424, 6.659, 16.79], [-2.12, 9.43, 16.803], [0.665, 8.046, 16.786], [-0.034, 3.196, 18.241], [-5.577, 5.973, 18.23], [-2.818, 4.59, 18.215], [2.729, 8.734, 18.21], [-2.814, 11.51, 18.219], [-0.028, 10.128, 18.226], [1.345, 5.974, 18.216], [-4.206, 8.734, 18.253], [-1.431, 7.362, 18.234]]}}, {"contact_face": "(110)", "contact_strains_percent": [4.5, -1.5], "area_angstrom2": 51.8, "formula": "Al12As30In12V51", "electron_barrier_eV": 0.64, "hole_barrier_eV": 0.72, "interface_energy_J_per_m2": 0.26, "rough_electron_barriers_at_the_semiconductors_upper_and_lower_faces_from_the_field_in_its_middle_eV": [0.82, 0.47], "k_mesh": [6, 4, 1], "largest_force_eV_per_angstrom": 0.064, "relaxation_settled": true, "thickest_mixed_layer_angstrom": 0.3, "contact_atoms": 51, "contact_atoms_over_3.6_angstrom_from_the_semiconductors": 25, "structure_from_the_learned_potential": {"lattice_angstrom": [[4.156, 4.156, 0.0], [-8.311, 4.156, 0.0], [3.059, -1.38, 39.055]], "species": ["V", "V", "V", "V", "V", "V", "V", "V", "As", "V", "As", "V", "V", "V", "V", "V", "As", "As", "As", "In", "In", "In", "As", "As", "As", "Al", "Al", "Al", "As", "As", "As", "In", "In", "In", "As", "As", "As", "Al", "Al", "Al", "As", "As", "As", "In", "In", "In", "As", "As", "As", "Al", "Al", "Al", "As", "As", "As", "In", "In", "In", "As", "As", "As", "Al", "Al", "Al", "As", "V", "V", "V", "V", "V", "As", "As", "As", "V", "V", "V", "V", "V", "V", "V", "V", "V", "V", "V", "V", "V", "V", "V", "V", "V", "V", "V", "V", "V", "V", "V", "V", "V", "V", "V", "V", "V", "V", "V", "V"], "cartesian_positions_angstrom": [[-0.178, 6.168, -15.856], [-1.647, 1.566, -15.78], [1.002, 1.037, -15.755], [2.99, 3.054, -15.748], [-2.175, 4.186, -15.749], [0.415, 3.613, -15.654], [-2.737, 6.72, -15.672], [-4.787, 4.63, -15.64], [-3.317, 3.017, -13.837], [1.55, 4.726, -13.84], [-0.083, 0.005, -13.721], [-0.649, 2.597, -13.628], [1.955, 2.055, -13.557], [-1.137, 5.191, -13.581], [-5.89, 3.513, -13.55], [-3.712, 5.677, -13.542], [-5.127, 4.864, -11.697], [1.118, 3.776, -11.646], [-1.295, 3.82, -11.478], [-2.151, 6.446, -10.897], [-2.19, 1.775, -10.066], [-6.227, 6.233, -9.763], [-0.249, 6.278, -8.761], [-3.89, 6.347, -8.66], [-0.108, 1.976, -8.435], [-4.102, 4.18, -7.366], [0.053, -0.06, -7.111], [-0.079, 4.225, -7.292], [-6.136, 4.17, -5.897], [2.034, 4.143, -5.927], [-2.106, 4.154, -5.912], [-2.078, 6.233, -4.298], [-6.233, 6.233, -4.298], [-2.078, 2.078, -4.298], [-4.156, 2.078, -2.695], [-4.156, 6.233, -2.695], [0.0, 2.078, -2.695], [-4.156, 4.156, -1.348], [0.0, 0.0, -1.348], [0.0, 4.156, -1.348], [-6.233, 4.156, 0.0], [2.078, 4.156, 0.0], [-2.078, 4.156, 0.0], [-2.078, 6.233, 1.603], [-6.233, 6.233, 1.603], [-2.078, 2.078, 1.603], [-4.156, 2.078, 3.206], [-4.156, 6.233, 3.206], [0.0, 2.078, 3.206], [-4.156, 4.156, 4.554], [0.0, 0.0, 4.554], [0.0, 4.156, 4.554], [-6.242, 4.1, 5.904], [2.072, 4.126, 5.901], [-2.065, 4.233, 5.904], [-1.986, 2.118, 7.41], [2.015, 2.01, 7.487], [-2.074, 6.254, 7.645], [-3.961, 2.032, 9.07], [-4.303, 6.211, 9.153], [-0.03, 1.944, 9.221], [-4.075, 4.082, 10.478], [3.298, 4.07, 10.469], [0.415, 4.028, 10.52], [-1.846, 5.196, 11.116], [1.915, 3.815, 12.748], [-0.121, 1.804, 12.801], [-5.429, 2.81, 12.817], [-3.376, 4.784, 12.987], [-0.598, 4.272, 12.988], [-2.771, 2.206, 12.996], [-5.918, 5.399, 13.031], [-3.824, 7.446, 13.041], [-1.182, 0.674, 14.875], [0.896, 2.715, 14.911], [-2.265, 5.883, 14.935], [-4.36, 3.785, 14.965], [-1.702, 3.284, 15.023], [0.337, 5.309, 15.035], [-6.943, 4.326, 15.084], [-4.85, 6.394, 15.094], [1.907, 3.788, 17.024], [-3.811, 7.429, 17.098], [-0.186, 1.708, 17.026], [-0.691, 4.301, 17.082], [-5.368, 2.747, 17.043], [-5.891, 5.345, 17.103], [-2.774, 2.225, 17.032], [-3.286, 4.822, 17.056], [-1.219, 0.68, 19.148], [-6.927, 4.309, 19.148], [0.86, 2.751, 19.162], [0.342, 5.351, 19.14], [-4.322, 3.781, 19.162], [-4.849, 6.385, 19.143], [-1.728, 3.266, 19.141], [-2.249, 5.864, 19.167], [-0.175, 1.722, 21.23], [-5.882, 5.343, 21.271], [1.887, 3.785, 21.209], [-2.767, 2.235, 21.263], [-3.279, 4.825, 21.237], [-3.809, 7.42, 21.242], [-0.701, 4.312, 21.273], [-5.357, 2.749, 21.257]]}, "structure_relaxed_in_r2scan": {"lattice_angstrom": [[4.156, 4.156, 0.0], [-8.311, 4.156, 0.0], [3.051, -1.346, 38.842]], "species": ["V", "V", "V", "V", "V", "V", "V", "V", "As", "V", "As", "V", "V", "V", "V", "V", "As", "As", "As", "In", "In", "In", "As", "As", "As", "Al", "Al", "Al", "As", "As", "As", "In", "In", "In", "As", "As", "As", "Al", "Al", "Al", "As", "As", "As", "In", "In", "In", "As", "As", "As", "Al", "Al", "Al", "As", "As", "As", "In", "In", "In", "As", "As", "As", "Al", "Al", "Al", "As", "V", "V", "V", "V", "V", "As", "As", "As", "V", "V", "V", "V", "V", "V", "V", "V", "V", "V", "V", "V", "V", "V", "V", "V", "V", "V", "V", "V", "V", "V", "V", "V", "V", "V", "V", "V", "V", "V", "V", "V"], "cartesian_positions_angstrom": [[-0.152, 6.147, -15.875], [-1.632, 1.55, -15.769], [1.016, 1.01, -15.711], [3.003, 3.05, -15.684], [-2.144, 4.178, -15.711], [0.42, 3.59, -15.67], [-2.721, 6.699, -15.641], [-4.76, 4.61, -15.639], [-3.327, 3.008, -13.829], [1.555, 4.707, -13.888], [-0.076, 0.003, -13.619], [-0.629, 2.614, -13.622], [1.955, 2.058, -13.543], [-1.109, 5.172, -13.545], [-5.9, 3.493, -13.571], [-3.696, 5.675, -13.545], [-5.119, 4.852, -11.688], [1.064, 3.794, -11.662], [-1.327, 3.825, -11.434], [-2.192, 6.436, -10.882], [-2.21, 1.758, -10.065], [-6.254, 6.24, -9.814], [-0.264, 6.275, -8.744], [-3.929, 6.352, -8.658], [-0.119, 1.982, -8.446], [-4.11, 4.182, -7.367], [0.049, -0.052, -7.123], [-0.076, 4.227, -7.291], [-6.142, 4.17, -5.896], [2.035, 4.145, -5.922], [-2.109, 4.156, -5.911], [-2.078, 6.233, -4.298], [-6.233, 6.233, -4.298], [-2.078, 2.078, -4.298], [-4.156, 2.078, -2.695], [-4.156, 6.233, -2.695], [0.0, 2.078, -2.695], [-4.156, 4.156, -1.348], [0.0, 0.0, -1.348], [0.0, 4.156, -1.348], [-6.233, 4.156, 0.0], [2.078, 4.156, 0.0], [-2.078, 4.156, 0.0], [-2.078, 6.233, 1.603], [-6.233, 6.233, 1.603], [-2.078, 2.078, 1.603], [-4.156, 2.078, 3.206], [-4.156, 6.233, 3.206], [0.0, 2.078, 3.206], [-4.156, 4.156, 4.554], [0.0, 0.0, 4.554], [0.0, 4.156, 4.554], [-6.242, 4.114, 5.9], [2.073, 4.119, 5.904], [-2.066, 4.227, 5.906], [-1.996, 2.109, 7.42], [2.002, 2.01, 7.513], [-2.082, 6.263, 7.626], [-3.993, 2.033, 9.073], [-4.289, 6.221, 9.166], [-0.047, 1.96, 9.226], [-4.043, 4.084, 10.491], [3.3, 4.077, 10.484], [0.394, 4.03, 10.558], [-1.847, 5.242, 11.166], [1.898, 3.787, 12.812], [-0.132, 1.78, 12.929], [-5.445, 2.851, 12.894], [-3.427, 4.773, 13.06], [-0.626, 4.286, 13.028], [-2.769, 2.196, 13.021], [-5.935, 5.396, 13.088], [-3.84, 7.454, 13.072], [-1.2, 0.674, 14.896], [0.89, 2.724, 14.956], [-2.27, 5.888, 14.994], [-4.354, 3.787, 15.017], [-1.722, 3.285, 15.08], [0.324, 5.315, 15.073], [-6.968, 4.334, 15.142], [-4.853, 6.408, 15.135], [1.897, 3.79, 17.029], [-3.809, 7.427, 17.097], [-0.183, 1.705, 17.032], [-0.683, 4.3, 17.094], [-5.366, 2.751, 17.026], [-5.898, 5.346, 17.125], [-2.774, 2.23, 17.034], [-3.279, 4.833, 17.043], [-1.229, 0.686, 19.049], [-6.928, 4.292, 19.079], [0.865, 2.744, 19.118], [0.35, 5.36, 19.058], [-4.32, 3.779, 19.107], [-4.845, 6.38, 19.073], [-1.721, 3.267, 19.081], [-2.235, 5.853, 19.109], [-0.169, 1.747, 21.066], [-5.878, 5.336, 21.152], [1.899, 3.79, 21.046], [-2.756, 2.258, 21.144], [-3.264, 4.823, 21.095], [-3.807, 7.412, 21.076], [-0.685, 4.32, 21.159], [-5.344, 2.736, 21.122]]}}, {"contact_face": "(110)", "contact_strains_percent": [4.5, -1.5], "area_angstrom2": 103.6, "formula": "Al24As56In24V106", "electron_barrier_eV": 0.78, "hole_barrier_eV": 0.58, "interface_energy_J_per_m2": 0.29, "rough_electron_barriers_at_the_semiconductors_upper_and_lower_faces_from_the_field_in_its_middle_eV": [0.98, 0.57], "k_mesh": [4, 2, 1], "largest_force_eV_per_angstrom": 0.068, "relaxation_settled": true, "thickest_mixed_layer_angstrom": 2.2, "contact_atoms": 106, "contact_atoms_over_3.6_angstrom_from_the_semiconductors": 60, "structure_from_the_learned_potential": {"lattice_angstrom": [[8.311, 0.0, 0.0], [0.0, 12.467, 0.0], [-4.147, -2.677, 38.649]], "species": ["V", "V", "V", "V", "V", "V", "V", "V", "V", "V", "V", "V", "V", "V", "V", "V", "As", "As", "As", "As", "As", "V", "As", "V", "V", "V", "V", "V", "V", "V", "V", "V", "As", "In", "In", "In", "In", "In", "In", "As", "As", "As", "As", "As", "As", "Al", "Al", "Al", "Al", "Al", "Al", "As", "As", "As", "As", "As", "As", "In", "In", "In", "In", "In", "In", "As", "As", "As", "As", "As", "As", "Al", "Al", "Al", "Al", "Al", "Al", "As", "As", "As", "As", "As", "As", "In", "In", "In", "In", "In", "In", "As", "As", "As", "As", "As", "As", "Al", "Al", "Al", "Al", "Al", "Al", "As", "As", "As", "As", "As", "As", "In", "In", "In", "In", "In", "In", "As", "As", "As", "As", "As", "As", "Al", "Al", "Al", "Al", "Al", "Al", "V", "As", "As", "As", "As", "As", "As", "V", "V", "V", "V", "V", "V", "V", "V", "V", "V", "V", "V", "V", "V", "V", "As", "V", "V", "V", "V", "V", "V", "V", "V", "V", "V", "V", "V", "V", "V", "V", "V", "V", "V", "V", "V", "V", "V", "V", "V", "V", "V", "V", "V", "V", "V", "V", "V", "V", "V", "V", "V", "V", "V", "V", "V", "V", "V", "V", "V", "V", "V", "V", "V", "V", "V", "V", "V", "V", "V", "V", "V", "V", "V", "V", "V", "V", "V", "V", "V"], "cartesian_positions_angstrom": [[0.058, 7.717, -14.766], [4.196, 8.009, -14.759], [0.076, 10.968, -14.774], [4.188, 10.889, -14.775], [4.202, 4.797, -14.751], [0.054, 4.881, -14.738], [4.183, 1.554, -14.726], [0.065, 1.74, -14.725], [6.292, 12.548, -14.648], [6.325, 9.429, -14.634], [2.09, 9.408, -14.646], [6.241, 6.335, -14.609], [2.17, 6.32, -14.601], [2.119, 12.555, -14.604], [6.276, 3.203, -14.586], [2.138, 3.233, -14.576], [4.211, 3.161, -12.838], [4.202, 6.507, -12.788], [0.054, 9.211, -12.806], [0.048, 12.601, -12.814], [8.356, 3.454, -12.742], [6.44, 10.946, -12.724], [4.238, 12.285, -12.724], [6.257, 1.567, -12.728], [1.996, 10.922, -12.687], [6.259, 7.914, -12.532], [6.141, 4.802, -12.554], [2.138, 7.894, -12.522], [4.199, 9.52, -12.568], [0.058, 6.271, -12.529], [2.092, 1.74, -12.601], [2.271, 4.769, -12.497], [2.132, 2.827, -10.207], [6.314, 6.327, -10.158], [6.111, 9.52, -10.202], [6.251, 3.151, -10.244], [2.178, 9.494, -10.158], [1.989, 6.374, -10.126], [2.052, 12.47, -10.361], [8.266, 10.238, -8.742], [0.055, 2.218, -8.759], [4.155, 2.222, -8.736], [4.172, 10.304, -8.561], [4.148, 6.269, -8.583], [8.308, 6.227, -8.438], [0.036, -0.039, -7.434], [8.346, 4.15, -7.178], [8.293, 8.323, -7.179], [4.141, 0.026, -7.356], [4.149, 4.212, -7.238], [4.148, 8.29, -7.168], [6.261, 0.028, -6.019], [6.232, 4.138, -5.903], [6.224, 8.311, -5.857], [2.069, 0.006, -5.98], [2.105, 4.15, -5.87], [2.063, 8.317, -5.866], [6.233, 10.389, -4.298], [6.233, 2.078, -4.298], [6.233, 6.233, -4.298], [2.078, 10.389, -4.298], [2.078, 2.078, -4.298], [2.078, 6.233, -4.298], [0.0, 10.389, -2.695], [0.0, 2.078, -2.695], [0.0, 6.233, -2.695], [4.156, 10.389, -2.695], [4.156, 2.078, -2.695], [4.156, 6.233, -2.695], [0.0, 0.0, -1.348], [8.311, 4.156, -1.348], [8.311, 8.311, -1.348], [4.156, 0.0, -1.348], [4.156, 4.156, -1.348], [4.156, 8.311, -1.348], [6.233, 0.0, 0.0], [6.233, 4.156, 0.0], [6.233, 8.311, 0.0], [2.078, 0.0, 0.0], [2.078, 4.156, 0.0], [2.078, 8.311, 0.0], [6.233, 10.389, 1.603], [6.233, 2.078, 1.603], [6.233, 6.233, 1.603], [2.078, 10.389, 1.603], [2.078, 2.078, 1.603], [2.078, 6.233, 1.603], [0.0, 10.389, 3.206], [0.0, 2.078, 3.206], [0.0, 6.233, 3.206], [4.156, 10.389, 3.206], [4.156, 2.078, 3.206], [4.156, 6.233, 3.206], [0.0, 0.0, 4.554], [8.311, 4.156, 4.554], [8.311, 8.311, 4.554], [4.156, 0.0, 4.554], [4.156, 4.156, 4.554], [4.156, 8.311, 4.554], [6.236, -0.07, 5.939], [6.229, 4.215, 5.919], [6.229, 8.325, 5.927], [2.094, 0.011, 5.874], [2.065, 4.158, 5.854], [2.077, 8.353, 5.9], [1.93, 6.237, 7.436], [2.204, 2.099, 7.467], [6.153, 2.085, 7.442], [2.215, 10.45, 7.519], [6.126, 6.294, 7.596], [6.239, 10.33, 7.652], [0.023, 2.146, 8.905], [3.937, 6.035, 9.082], [0.166, 10.311, 9.118], [4.184, 1.672, 9.087], [8.274, 6.546, 9.212], [4.126, 9.896, 9.263], [0.038, 4.301, 10.008], [4.146, 3.823, 10.119], [0.676, 8.503, 10.807], [3.485, 7.812, 10.846], [4.265, 11.318, 11.21], [0.088, 11.36, 11.312], [0.058, 1.999, 11.4], [2.122, 0.5, 11.528], [6.308, 0.53, 11.549], [6.332, 3.787, 11.564], [5.739, 6.854, 11.63], [2.042, 3.834, 11.574], [6.428, 9.531, 11.681], [2.135, 8.262, 13.181], [4.213, 3.746, 13.25], [0.048, 3.692, 13.339], [4.22, 0.487, 13.326], [2.162, 11.256, 13.354], [0.079, 9.713, 13.405], [4.229, 9.754, 13.409], [0.067, 0.505, 13.381], [2.155, 2.106, 13.394], [6.307, 11.333, 13.435], [4.143, 6.825, 13.484], [6.273, 2.121, 13.418], [6.27, 5.309, 13.496], [2.187, 5.336, 13.501], [6.286, 8.246, 13.708], [0.095, 6.769, 13.69], [4.203, 2.078, 15.408], [2.138, 9.874, 15.478], [4.196, 11.418, 15.458], [0.095, 11.434, 15.466], [2.143, 3.654, 15.476], [2.156, 0.492, 15.467], [0.07, 2.079, 15.474], [6.282, 3.645, 15.497], [2.114, 6.764, 15.553], [6.283, 0.503, 15.488], [4.193, 5.194, 15.527], [4.174, 8.318, 15.561], [6.3, 9.887, 15.574], [0.082, 5.101, 15.614], [6.308, 6.735, 15.635], [0.094, 8.378, 15.66], [4.2, 9.896, 17.639], [0.072, 9.914, 17.676], [6.286, 11.445, 17.622], [4.212, 0.52, 17.607], [2.145, 11.45, 17.616], [0.063, 0.526, 17.61], [6.278, 2.066, 17.598], [4.209, 3.614, 17.62], [2.149, 2.069, 17.601], [0.058, 3.594, 17.652], [6.279, 5.182, 17.633], [4.196, 6.75, 17.666], [2.144, 5.175, 17.641], [0.07, 6.75, 17.7], [6.278, 8.321, 17.674], [2.144, 8.321, 17.642], [4.213, 11.44, 19.761], [0.06, 11.445, 19.757], [6.288, 0.523, 19.733], [4.211, 2.067, 19.756], [2.14, 0.523, 19.74], [0.059, 2.066, 19.743], [6.291, 3.622, 19.727], [4.208, 5.187, 19.752], [2.134, 3.621, 19.737], [0.058, 5.183, 19.761], [6.28, 6.756, 19.741], [4.208, 8.328, 19.752], [2.144, 6.75, 19.752], [0.061, 8.329, 19.769], [6.286, 9.889, 19.748], [2.141, 9.892, 19.755], [4.218, 0.559, 21.86], [0.055, 0.506, 21.856], [6.319, 2.084, 21.888], [4.213, 3.62, 21.821], [2.11, 2.077, 21.892], [0.056, 3.664, 21.832], [6.29, 5.191, 21.863], [4.215, 6.724, 21.818], [2.135, 5.192, 21.879], [0.056, 6.768, 21.81], [6.266, 8.32, 21.866], [4.217, 9.905, 21.843], [2.162, 8.318, 21.87], [0.056, 9.848, 21.846], [6.292, 11.436, 21.906], [2.137, 11.445, 21.898]]}, "structure_relaxed_in_r2scan": {"lattice_angstrom": [[8.311, 0.0, 0.0], [0.0, 12.467, 0.0], [-4.147, -2.698, 38.506]], "species": ["V", "V", "V", "V", "V", "V", "V", "V", "V", "V", "V", "V", "V", "V", "V", "V", "As", "As", "As", "As", "As", "V", "As", "V", "V", "V", "V", "V", "V", "V", "V", "V", "As", "In", "In", "In", "In", "In", "In", "As", "As", "As", "As", "As", "As", "Al", "Al", "Al", "Al", "Al", "Al", "As", "As", "As", "As", "As", "As", "In", "In", "In", "In", "In", "In", "As", "As", "As", "As", "As", "As", "Al", "Al", "Al", "Al", "Al", "Al", "As", "As", "As", "As", "As", "As", "In", "In", "In", "In", "In", "In", "As", "As", "As", "As", "As", "As", "Al", "Al", "Al", "Al", "Al", "Al", "As", "As", "As", "As", "As", "As", "In", "In", "In", "In", "In", "In", "As", "As", "As", "As", "As", "As", "Al", "Al", "Al", "Al", "Al", "Al", "V", "As", "As", "As", "As", "As", "As", "V", "V", "V", "V", "V", "V", "V", "V", "V", "V", "V", "V", "V", "V", "V", "As", "V", "V", "V", "V", "V", "V", "V", "V", "V", "V", "V", "V", "V", "V", "V", "V", "V", "V", "V", "V", "V", "V", "V", "V", "V", "V", "V", "V", "V", "V", "V", "V", "V", "V", "V", "V", "V", "V", "V", "V", "V", "V", "V", "V", "V", "V", "V", "V", "V", "V", "V", "V", "V", "V", "V", "V", "V", "V", "V", "V", "V", "V", "V", "V"], "cartesian_positions_angstrom": [[0.047, 7.715, -14.792], [4.201, 8.038, -14.777], [0.067, 10.982, -14.82], [4.194, 10.925, -14.801], [4.206, 4.816, -14.813], [0.055, 4.893, -14.758], [4.181, 1.571, -14.77], [0.063, 1.746, -14.75], [6.293, 12.576, -14.653], [6.323, 9.442, -14.676], [2.085, 9.434, -14.679], [6.227, 6.344, -14.631], [2.179, 6.335, -14.624], [2.112, 12.57, -14.617], [6.275, 3.222, -14.609], [2.132, 3.246, -14.615], [4.206, 3.189, -12.869], [4.211, 6.519, -12.809], [0.049, 9.214, -12.833], [0.037, 12.581, -12.823], [8.372, 3.487, -12.729], [6.409, 10.889, -12.785], [4.248, 12.294, -12.707], [6.273, 1.586, -12.754], [2.038, 10.858, -12.756], [6.252, 7.937, -12.567], [6.172, 4.807, -12.587], [2.156, 7.941, -12.556], [4.209, 9.47, -12.562], [0.056, 6.3, -12.525], [2.106, 1.747, -12.659], [2.257, 4.837, -12.619], [2.116, 2.76, -10.155], [6.318, 6.344, -10.165], [6.122, 9.498, -10.195], [6.244, 3.244, -10.224], [2.176, 9.478, -10.148], [1.97, 6.392, -10.158], [2.124, 12.442, -10.415], [8.268, 10.251, -8.738], [0.026, 2.18, -8.739], [4.165, 2.163, -8.718], [4.187, 10.292, -8.558], [4.134, 6.243, -8.607], [8.31, 6.231, -8.435], [0.002, -0.055, -7.41], [8.339, 4.138, -7.184], [8.291, 8.328, -7.18], [4.16, -0.01, -7.324], [4.14, 4.185, -7.247], [4.145, 8.265, -7.177], [6.255, 0.018, -5.982], [6.225, 4.142, -5.901], [6.22, 8.305, -5.853], [2.061, 0.003, -5.981], [2.099, 4.148, -5.869], [2.064, 8.314, -5.862], [6.233, 10.389, -4.298], [6.233, 2.078, -4.298], [6.233, 6.233, -4.298], [2.078, 10.389, -4.298], [2.078, 2.078, -4.298], [2.078, 6.233, -4.298], [0.0, 10.389, -2.695], [0.0, 2.078, -2.695], [0.0, 6.233, -2.695], [4.156, 10.389, -2.695], [4.156, 2.078, -2.695], [4.156, 6.233, -2.695], [0.0, 0.0, -1.348], [8.311, 4.156, -1.348], [8.311, 8.311, -1.348], [4.156, 0.0, -1.348], [4.156, 4.156, -1.348], [4.156, 8.311, -1.348], [6.233, 0.0, 0.0], [6.233, 4.156, 0.0], [6.233, 8.311, 0.0], [2.078, 0.0, 0.0], [2.078, 4.156, 0.0], [2.078, 8.311, 0.0], [6.233, 10.389, 1.603], [6.233, 2.078, 1.603], [6.233, 6.233, 1.603], [2.078, 10.389, 1.603], [2.078, 2.078, 1.603], [2.078, 6.233, 1.603], [0.0, 10.389, 3.206], [0.0, 2.078, 3.206], [0.0, 6.233, 3.206], [4.156, 10.389, 3.206], [4.156, 2.078, 3.206], [4.156, 6.233, 3.206], [0.0, 0.0, 4.554], [8.311, 4.156, 4.554], [8.311, 8.311, 4.554], [4.156, 0.0, 4.554], [4.156, 4.156, 4.554], [4.156, 8.311, 4.554], [6.238, -0.064, 5.948], [6.233, 4.213, 5.925], [6.231, 8.325, 5.933], [2.091, 0.013, 5.89], [2.064, 4.149, 5.861], [2.077, 8.353, 5.908], [1.95, 6.228, 7.44], [2.197, 2.1, 7.492], [6.169, 2.09, 7.466], [2.201, 10.447, 7.538], [6.145, 6.291, 7.602], [6.249, 10.331, 7.666], [0.028, 2.124, 8.956], [3.964, 6.036, 9.09], [0.151, 10.321, 9.149], [4.189, 1.651, 9.099], [8.291, 6.529, 9.226], [4.134, 9.888, 9.26], [0.055, 4.284, 10.045], [4.154, 3.807, 10.129], [0.637, 8.498, 10.825], [3.542, 7.831, 10.864], [4.243, 11.278, 11.237], [0.099, 11.424, 11.315], [0.069, 1.999, 11.508], [2.164, 0.519, 11.575], [6.282, 0.537, 11.592], [6.337, 3.8, 11.605], [5.745, 6.834, 11.666], [2.072, 3.853, 11.617], [6.463, 9.501, 11.744], [2.126, 8.318, 13.214], [4.221, 3.76, 13.287], [0.069, 3.709, 13.376], [4.235, 0.489, 13.349], [2.169, 11.235, 13.403], [0.1, 9.732, 13.434], [4.238, 9.772, 13.46], [0.076, 0.486, 13.433], [2.189, 2.117, 13.46], [6.312, 11.341, 13.505], [4.103, 6.862, 13.495], [6.268, 2.125, 13.493], [6.272, 5.314, 13.564], [2.212, 5.364, 13.544], [6.251, 8.221, 13.809], [0.116, 6.786, 13.702], [4.206, 2.085, 15.448], [2.122, 9.895, 15.495], [4.19, 11.426, 15.482], [0.106, 11.449, 15.498], [2.18, 3.642, 15.523], [2.168, 0.509, 15.486], [0.088, 2.093, 15.483], [6.28, 3.653, 15.527], [2.118, 6.762, 15.572], [6.281, 0.517, 15.511], [4.18, 5.2, 15.552], [4.152, 8.346, 15.57], [6.282, 9.907, 15.613], [0.099, 5.104, 15.629], [6.291, 6.729, 15.664], [0.085, 8.371, 15.713], [4.179, 9.899, 17.594], [0.063, 9.928, 17.675], [6.28, 11.448, 17.582], [4.207, 0.533, 17.603], [2.135, 11.461, 17.566], [0.069, 0.537, 17.552], [6.278, 2.075, 17.552], [4.216, 3.619, 17.623], [2.171, 2.075, 17.564], [0.072, 3.591, 17.596], [6.282, 5.197, 17.589], [4.186, 6.759, 17.631], [2.155, 5.177, 17.612], [0.074, 6.752, 17.698], [6.267, 8.328, 17.659], [2.125, 8.312, 17.585], [4.206, 11.446, 19.675], [0.059, 11.45, 19.672], [6.294, 0.532, 19.647], [4.22, 2.062, 19.71], [2.142, 0.531, 19.663], [0.065, 2.073, 19.647], [6.296, 3.628, 19.651], [4.21, 5.194, 19.701], [2.133, 3.623, 19.672], [0.061, 5.19, 19.706], [6.271, 6.761, 19.68], [4.188, 8.322, 19.66], [2.145, 6.742, 19.702], [0.063, 8.336, 19.725], [6.271, 9.89, 19.669], [2.141, 9.902, 19.679], [4.216, 0.544, 21.744], [0.055, 0.508, 21.69], [6.32, 2.082, 21.765], [4.217, 3.609, 21.738], [2.111, 2.073, 21.777], [0.053, 3.668, 21.692], [6.288, 5.186, 21.756], [4.208, 6.712, 21.687], [2.131, 5.179, 21.768], [0.055, 6.777, 21.72], [6.259, 8.333, 21.757], [4.215, 9.907, 21.684], [2.162, 8.328, 21.758], [0.053, 9.868, 21.729], [6.283, 11.434, 21.778], [2.138, 11.45, 21.768]]}}, {"contact_face": "(100)", "contact_strains_percent": [-1.5, -1.5], "area_angstrom2": 86.3, "formula": "Al20As46In20V92", "electron_barrier_eV": 0.6, "hole_barrier_eV": 0.76, "interface_energy_J_per_m2": 0.31, "k_mesh": [4, 4, 1], "largest_force_eV_per_angstrom": 0.044, "relaxation_settled": true, "thickest_mixed_layer_angstrom": 1.8, "contact_atoms": 92, "contact_atoms_over_3.6_angstrom_from_the_semiconductors": 53, "structure_from_the_learned_potential": {"lattice_angstrom": [[4.156, 8.311, 0.0], [-8.311, 4.156, 0.0], [-2.348, -2.725, 38.49]], "species": ["V", "V", "V", "V", "V", "V", "V", "V", "V", "V", "V", "V", "V", "V", "V", "V", "V", "V", "V", "V", "As", "V", "V", "V", "V", "V", "V", "V", "V", "V", "As", "As", "As", "As", "As", "V", "In", "In", "In", "In", "In", "As", "As", "As", "As", "As", "Al", "Al", "Al", "Al", "Al", "As", "As", "As", "As", "As", "In", "In", "In", "In", "In", "As", "As", "As", "As", "As", "Al", "Al", "Al", "Al", "Al", "As", "As", "As", "As", "As", "In", "In", "In", "In", "In", "As", "As", "As", "As", "As", "Al", "Al", "Al", "Al", "Al", "As", "As", "As", "As", "As", "In", "In", "In", "In", "In", "As", "As", "As", "As", "As", "Al", "Al", "Al", "Al", "Al", "V", "V", "As", "As", "As", "As", "As", "V", "V", "V", "V", "V", "V", "V", "V", "V", "V", "V", "V", "V", "V", "V", "V", "V", "V", "V", "V", "V", "V", "V", "V", "V", "V", "V", "V", "V", "V", "V", "V", "V", "V", "V", "V", "V", "V", "V", "V", "V", "V", "V", "V", "V", "V", "V", "V", "V", "V", "V", "V", "V", "V", "V", "V", "V", "V", "V", "V"], "cartesian_positions_angstrom": [[-2.855, 8.537, -16.253], [0.088, 8.05, -16.259], [-0.336, 5.106, -16.235], [3.046, 7.674, -16.175], [-3.262, 5.559, -16.171], [-3.66, 2.623, -16.141], [-5.727, 8.878, -16.154], [-0.699, 2.237, -16.108], [-2.376, 11.42, -16.116], [-6.121, 5.979, -16.056], [-1.622, 6.876, -14.869], [1.35, 6.408, -14.815], [-2.031, 3.857, -14.704], [1.754, 9.253, -14.684], [-1.073, 9.721, -14.679], [-4.066, 10.197, -14.648], [-4.511, 7.24, -14.604], [0.943, 3.472, -14.552], [-7.803, 4.761, -14.547], [-4.824, 4.331, -14.535], [-0.429, 5.245, -13.474], [-2.767, 8.498, -13.421], [-2.303, 11.36, -13.118], [2.765, 7.653, -13.136], [0.06, 7.711, -13.18], [-5.785, 9.085, -13.094], [-0.828, 2.32, -13.05], [-3.444, 2.447, -13.052], [-2.942, 5.678, -13.038], [-6.101, 6.036, -12.861], [-1.135, 9.435, -11.943], [-4.603, 4.283, -11.924], [-7.947, 4.562, -11.884], [-4.301, 7.514, -11.891], [0.858, 3.635, -11.707], [-3.931, 10.12, -11.68], [1.709, 6.422, -10.686], [-2.068, 2.164, -10.479], [-2.127, 5.968, -10.387], [-6.219, 6.019, -9.881], [-1.911, 11.044, -9.812], [-4.338, 10.359, -8.862], [-0.038, 6.258, -8.712], [-0.153, 2.069, -8.548], [-4.031, 6.218, -8.483], [-3.93, 2.123, -8.494], [-4.098, 4.174, -7.124], [-4.154, 8.368, -7.309], [-0.072, -0.067, -7.318], [0.029, 4.185, -7.278], [-0.008, 8.295, -7.27], [-6.279, 4.136, -5.934], [-6.212, 8.323, -5.926], [2.057, 8.282, -5.904], [-2.004, 4.174, -5.859], [-2.087, 8.331, -5.93], [-2.078, 10.389, -4.298], [-6.233, 6.233, -4.298], [2.078, 6.233, -4.298], [-2.078, 2.078, -4.298], [-2.078, 6.233, -4.298], [-4.156, 2.078, -2.695], [-4.156, 6.233, -2.695], [-4.156, 10.389, -2.695], [0.0, 2.078, -2.695], [0.0, 6.233, -2.695], [-4.156, 4.156, -1.348], [-4.156, 8.311, -1.348], [0.0, 0.0, -1.348], [0.0, 4.156, -1.348], [0.0, 8.311, -1.348], [-6.233, 4.156, 0.0], [-6.233, 8.311, 0.0], [2.078, 8.311, 0.0], [-2.078, 4.156, 0.0], [-2.078, 8.311, 0.0], [-2.078, 10.389, 1.603], [-6.233, 6.233, 1.603], [2.078, 6.233, 1.603], [-2.078, 2.078, 1.603], [-2.078, 6.233, 1.603], [-4.156, 2.078, 3.206], [-4.156, 6.233, 3.206], [-4.156, 10.389, 3.206], [0.0, 2.078, 3.206], [0.0, 6.233, 3.206], [-4.156, 4.156, 4.554], [-4.156, 8.311, 4.554], [0.0, 0.0, 4.554], [0.0, 4.156, 4.554], [0.0, 8.311, 4.554], [-6.214, 4.08, 5.927], [-6.214, 8.308, 5.898], [2.052, 8.383, 5.876], [-2.091, 4.164, 5.883], [-2.08, 8.329, 5.976], [2.167, 6.301, 7.401], [-6.011, 6.197, 7.452], [-2.258, 2.13, 7.517], [-2.08, 6.2, 7.522], [-2.086, 10.381, 7.682], [0.047, 2.025, 8.757], [0.076, 6.241, 9.072], [-4.307, 10.219, 9.214], [-4.035, 5.944, 9.257], [-4.171, 2.109, 9.349], [0.344, 4.035, 10.035], [-0.027, 0.004, 10.051], [-4.016, 4.042, 11.106], [-3.466, 7.066, 11.341], [-0.515, 6.674, 11.455], [-0.185, 9.482, 11.64], [2.419, 6.128, 11.647], [-6.234, 7.641, 11.757], [2.41, 8.894, 11.759], [-6.647, 4.466, 11.82], [-1.296, 3.889, 11.849], [-2.955, 9.7, 11.906], [0.185, 2.059, 12.955], [-4.305, 11.507, 13.089], [-2.78, 2.41, 13.114], [-5.106, 5.812, 13.132], [-5.489, 2.774, 13.153], [-2.508, 5.504, 13.181], [0.607, 4.986, 13.172], [-1.757, 8.04, 13.243], [-4.689, 8.675, 13.28], [1.008, 7.689, 13.28], [-6.825, 4.503, 14.55], [-1.069, 3.678, 14.563], [-1.411, 0.76, 14.577], [-6.456, 7.411, 14.602], [2.338, 6.148, 14.668], [-3.035, 9.884, 14.693], [-0.167, 9.432, 14.686], [-3.955, 4.085, 14.685], [-0.621, 6.521, 14.795], [-3.539, 7.02, 14.81], [0.215, 2.004, 16.074], [-4.314, 11.583, 16.144], [-2.665, 2.395, 16.148], [-5.588, 2.83, 16.17], [-5.224, 5.744, 16.174], [0.641, 4.88, 16.18], [1.107, 7.811, 16.219], [-2.296, 5.296, 16.21], [-4.762, 8.668, 16.22], [-1.823, 8.229, 16.26], [-0.17, 9.472, 17.746], [-0.59, 6.558, 17.766], [-1.018, 3.647, 17.696], [-1.408, 0.752, 17.703], [-3.085, 9.908, 17.751], [-3.518, 6.987, 17.759], [-3.939, 4.069, 17.715], [2.326, 6.157, 17.748], [-6.431, 7.4, 17.71], [-6.842, 4.501, 17.693], [-5.595, 2.83, 19.244], [-1.835, 8.236, 19.281], [-2.262, 5.316, 19.229], [-2.672, 2.398, 19.221], [-4.329, 11.569, 19.267], [-4.748, 8.668, 19.278], [-5.189, 5.749, 19.238], [1.087, 7.814, 19.272], [0.66, 4.905, 19.245], [0.23, 1.997, 19.225], [-6.85, 4.496, 20.78], [-3.086, 9.916, 20.825], [-3.492, 7.01, 20.76], [-3.935, 4.068, 20.714], [-1.418, 0.75, 20.802], [2.335, 6.175, 20.825], [-6.418, 7.427, 20.769], [-0.179, 9.47, 20.792], [-0.574, 6.566, 20.776], [-1.01, 3.652, 20.736]]}, "structure_relaxed_in_r2scan": {"lattice_angstrom": [[4.156, 8.311, 0.0], [-8.311, 4.156, 0.0], [-2.349, -2.738, 38.384]], "species": ["V", "V", "V", "V", "V", "V", "V", "V", "V", "V", "V", "V", "V", "V", "V", "V", "V", "V", "V", "V", "As", "V", "V", "V", "V", "V", "V", "V", "V", "V", "As", "As", "As", "As", "As", "V", "In", "In", "In", "In", "In", "As", "As", "As", "As", "As", "Al", "Al", "Al", "Al", "Al", "As", "As", "As", "As", "As", "In", "In", "In", "In", "In", "As", "As", "As", "As", "As", "Al", "Al", "Al", "Al", "Al", "As", "As", "As", "As", "As", "In", "In", "In", "In", "In", "As", "As", "As", "As", "As", "Al", "Al", "Al", "Al", "Al", "As", "As", "As", "As", "As", "In", "In", "In", "In", "In", "As", "As", "As", "As", "As", "Al", "Al", "Al", "Al", "Al", "V", "V", "As", "As", "As", "As", "As", "V", "V", "V", "V", "V", "V", "V", "V", "V", "V", "V", "V", "V", "V", "V", "V", "V", "V", "V", "V", "V", "V", "V", "V", "V", "V", "V", "V", "V", "V", "V", "V", "V", "V", "V", "V", "V", "V", "V", "V", "V", "V", "V", "V", "V", "V", "V", "V", "V", "V", "V", "V", "V", "V", "V", "V", "V", "V", "V", "V"], "cartesian_positions_angstrom": [[-2.85, 8.55, -16.215], [0.076, 8.073, -16.221], [-0.338, 5.097, -16.22], [3.043, 7.672, -16.153], [-3.272, 5.576, -16.136], [-3.677, 2.641, -16.109], [-5.717, 8.89, -16.136], [-0.701, 2.214, -16.103], [-2.389, 11.444, -16.06], [-6.121, 5.991, -16.031], [-1.611, 6.85, -14.849], [1.332, 6.39, -14.802], [-2.03, 3.856, -14.707], [1.747, 9.263, -14.672], [-1.093, 9.717, -14.65], [-4.077, 10.196, -14.64], [-4.486, 7.269, -14.6], [0.946, 3.452, -14.585], [-7.82, 4.765, -14.528], [-4.835, 4.351, -14.514], [-0.418, 5.205, -13.434], [-2.743, 8.474, -13.405], [-2.305, 11.363, -13.11], [2.733, 7.668, -13.104], [0.113, 7.714, -13.17], [-5.779, 9.113, -13.112], [-0.85, 2.313, -13.074], [-3.443, 2.486, -13.073], [-2.948, 5.672, -13.044], [-6.121, 6.077, -12.859], [-1.112, 9.434, -11.92], [-4.612, 4.318, -11.861], [-7.946, 4.562, -11.84], [-4.31, 7.537, -11.866], [0.85, 3.65, -11.677], [-3.893, 10.122, -11.684], [1.74, 6.458, -10.683], [-2.068, 2.172, -10.508], [-2.117, 6.014, -10.397], [-6.227, 6.023, -9.876], [-1.929, 11.037, -9.816], [-4.333, 10.346, -8.825], [-0.024, 6.24, -8.71], [-0.174, 2.049, -8.541], [-4.028, 6.205, -8.484], [-3.93, 2.117, -8.512], [-4.1, 4.16, -7.131], [-4.153, 8.349, -7.302], [-0.074, -0.077, -7.309], [0.028, 4.169, -7.278], [-0.016, 8.286, -7.276], [-6.276, 4.138, -5.926], [-6.214, 8.32, -5.92], [2.05, 8.288, -5.901], [-2.008, 4.169, -5.857], [-2.087, 8.326, -5.924], [-2.078, 10.389, -4.298], [-6.233, 6.233, -4.298], [2.078, 6.233, -4.298], [-2.078, 2.078, -4.298], [-2.078, 6.233, -4.298], [-4.156, 2.078, -2.695], [-4.156, 6.233, -2.695], [-4.156, 10.389, -2.695], [0.0, 2.078, -2.695], [0.0, 6.233, -2.695], [-4.156, 4.156, -1.348], [-4.156, 8.311, -1.348], [0.0, 0.0, -1.348], [0.0, 4.156, -1.348], [0.0, 8.311, -1.348], [-6.233, 4.156, 0.0], [-6.233, 8.311, 0.0], [2.078, 8.311, 0.0], [-2.078, 4.156, 0.0], [-2.078, 8.311, 0.0], [-2.078, 10.389, 1.603], [-6.233, 6.233, 1.603], [2.078, 6.233, 1.603], [-2.078, 2.078, 1.603], [-2.078, 6.233, 1.603], [-4.156, 2.078, 3.206], [-4.156, 6.233, 3.206], [-4.156, 10.389, 3.206], [0.0, 2.078, 3.206], [0.0, 6.233, 3.206], [-4.156, 4.156, 4.554], [-4.156, 8.311, 4.554], [0.0, 0.0, 4.554], [0.0, 4.156, 4.554], [0.0, 8.311, 4.554], [-6.211, 4.073, 5.912], [-6.216, 8.324, 5.896], [2.052, 8.38, 5.872], [-2.09, 4.165, 5.88], [-2.078, 8.324, 5.975], [2.147, 6.308, 7.425], [-5.986, 6.195, 7.424], [-2.264, 2.13, 7.515], [-2.074, 6.189, 7.545], [-2.094, 10.384, 7.685], [0.059, 1.982, 8.712], [0.079, 6.157, 9.098], [-4.3, 10.22, 9.21], [-4.047, 5.95, 9.263], [-4.178, 2.01, 9.328], [0.359, 3.949, 10.028], [-0.024, 0.002, 10.067], [-4.018, 4.049, 11.119], [-3.468, 7.077, 11.355], [-0.516, 6.682, 11.469], [-0.174, 9.516, 11.663], [2.41, 6.165, 11.712], [-6.222, 7.656, 11.764], [2.434, 8.921, 11.771], [-6.655, 4.512, 11.843], [-1.249, 3.907, 11.864], [-3.004, 9.735, 11.908], [0.196, 2.084, 13.02], [-4.318, 11.528, 13.153], [-2.786, 2.425, 13.141], [-5.066, 5.823, 13.196], [-5.498, 2.778, 13.16], [-2.491, 5.509, 13.205], [0.647, 5.025, 13.226], [-1.766, 8.103, 13.249], [-4.701, 8.679, 13.34], [0.996, 7.732, 13.29], [-6.834, 4.51, 14.589], [-1.052, 3.682, 14.577], [-1.417, 0.78, 14.607], [-6.443, 7.418, 14.652], [2.333, 6.183, 14.717], [-3.055, 9.896, 14.711], [-0.176, 9.462, 14.704], [-3.955, 4.091, 14.69], [-0.613, 6.553, 14.763], [-3.524, 7.013, 14.794], [0.218, 2.012, 16.081], [-4.317, 11.591, 16.147], [-2.658, 2.404, 16.115], [-5.61, 2.84, 16.15], [-5.215, 5.753, 16.154], [0.653, 4.893, 16.162], [1.099, 7.832, 16.211], [-2.271, 5.293, 16.172], [-4.759, 8.665, 16.208], [-1.815, 8.243, 16.234], [-0.185, 9.472, 17.713], [-0.583, 6.551, 17.75], [-1.028, 3.651, 17.654], [-1.424, 0.758, 17.671], [-3.083, 9.915, 17.744], [-3.514, 6.994, 17.755], [-3.946, 4.09, 17.683], [2.344, 6.166, 17.727], [-6.426, 7.408, 17.691], [-6.843, 4.514, 17.663], [-5.594, 2.836, 19.209], [-1.83, 8.239, 19.246], [-2.266, 5.314, 19.18], [-2.689, 2.405, 19.147], [-4.33, 11.581, 19.226], [-4.74, 8.684, 19.257], [-5.194, 5.766, 19.2], [1.082, 7.802, 19.222], [0.661, 4.895, 19.196], [0.211, 2.0, 19.15], [-6.858, 4.511, 20.714], [-3.082, 9.938, 20.797], [-3.495, 7.02, 20.703], [-3.94, 4.075, 20.638], [-1.43, 0.745, 20.726], [2.333, 6.173, 20.771], [-6.426, 7.425, 20.71], [-0.178, 9.461, 20.729], [-0.583, 6.543, 20.712], [-1.023, 3.642, 20.651]]}}], "notes_on_the_results": {"notes": ["in cells 1, 2, 3 and 4 the two interfaces together are rich in the semiconductor's anions, as the search could choose among a face's endings and add atoms; a real contact with fewer to draw on could have another barrier", "in 2 of its 4 cells the two crystals have mixed, so the interface isn't abrupt: the barrier there is that of the mixed layer found, and not of the contact's own crystal and face, and the interface energy includes the heat of that reaction, as far as this thin cell and short search let it go", "the search could add or remove atoms at the chemical potentials given, as if from a reservoir, and the interface energy includes what that gained; had the two crystals been their only source, with pure elements left over or the alloy's proportions shifted, the same cells would give 0.51 J/m², or less if those elements reacted in turn", "along (001) this ordered alloy is a stack of pure planes, and the search tried only three of each face's four endings, so which parent compound's layer meets the contact, and a surplus of up to a plane, may come from that limit or from only a slight preference"]}, "run_times": ["structure search with the learned potential PET-MAD, 5 runs (105 to 210 atoms): 354 to 989 s each on 16 vCPUs (AMD EPYC, Intel Xeon).", "r²SCAN relaxation in our DFT code, 3 runs (105 to 178 atoms): 104 to 349 s each on 16 vCPUs (AMD EPYC).", "r²SCAN single point in our DFT code (161 atoms): 709 s on 60 vCPUs (Intel Xeon).", "r²SCAN single point in our DFT code (105 atoms): 245 s on 16 vCPUs (AMD EPYC).", "r²SCAN relaxation in our DFT code (210 atoms): 229 s on 60 vCPUs (AMD EPYC).", "r²SCAN single point in our DFT code, 2 runs (178 to 210 atoms): 209 to 268 s each on 60 vCPUs (AMD EPYC, Intel Xeon)."]}